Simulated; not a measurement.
{"formula": "CoZn8", "space_group": "I4/mmm", "property": "electric field gradients and quadrupole couplings", "method": {"name": "r²SCAN", "program": "dft", "known_error": "In our tests on 74 crystals, none a known magnet or with a U, 83 quadrupole couplings lay typically 10% from the measured ones, but small ones can be far off, and in four salts with nearly degenerate d orbitals Fe's Mössbauer splittings were mostly 1.6 to 3 times too large."}, "notes": ["The gradients are for atoms at rest. Vzz is the tensor's principal value of largest size. A coupling is the size of eQVzz/h, for the isotope's tabulated quadrupole moment Q (Stone, IAEA, INDC(NDS)-0833, 2021). A site's number counts its element's sites in the structure's order.", "The remaining notes are on the crystal's structure and ground state.", "r²SCAN puts the magnetic metals Cr, Fe and Co too low in energy beside many of their compounds, so one that has been made can seem unstable, most of all where that element is among its competing phases.", "r²SCAN can give a metal moments that are too large, or that the real one lacks, and can choose the wrong order."], "caution": "Some of these results are doubtful; see the notes after them.", "structure": {"cell": {"a": 8.25, "c": 3.548}, "sites": [["Co", "2a", 0, 0, 0], ["Zn", "8h", 0.3381, 0.3381, 0], ["Zn", "8i", 0.331, 0, 0]], "relaxed_in": "r²SCAN", "starting_structure": "a calculated one from the Alexandria database"}, "values": {"sites": {"Co": {"Vzz_1e21_V_per_m2": 7.09, "asymmetry": 0.02, "Vzz_axis": "along c", "isotope": "59Co", "quadrupole_coupling_size_MHz": 72.0, "highest_NQR_line_MHz": 15.4}, "Zn1": {"Vzz_1e21_V_per_m2": 0.88, "asymmetry": 0.66, "isotope": "67Zn", "quadrupole_coupling_size_MHz": 2.59, "highest_NQR_line_MHz": 0.723}, "Zn2": {"Vzz_1e21_V_per_m2": -1.87, "asymmetry": 0.72, "isotope": "67Zn", "quadrupole_coupling_size_MHz": 5.51, "highest_NQR_line_MHz": 1.53}}}, "ground_state": {"method": "r²SCAN", "program": "dft", "energy_above_hull_meV_per_atom": 79, "magnetic_order": "antiferromagnetic"}, "notes_on_the_results": {"notes": ["By Löwdin's projections, Co's d orbitals hold 8.13 electrons, and dxy + dx²−y² − (dxz + dyz)/2 − dz² is +0.26, with z along the axis of Vzz. These counts move charge from anions to cations, so they compare only between sites with like neighbours, and to about 0.03 electron. A positive imbalance makes Vzz more positive, but uneven p orbitals, which aren't counted, often outweigh it.", "At Zn1 and Zn2, a coarser mesh of k-points may change the gradient by up to a quarter, or by 0.04 × 10²¹ V/m² where it is small.", "The gradients are those of the magnetic state, whose order, uneven filling of the orbitals or slight distortion can give a site a gradient or an asymmetry that the structure's symmetry forbids. Where it makes a site's atoms differ, the largest is given. Vzz runs from +0.79 to +0.88 at Zn1. An NQR line leaves out the hyperfine field of that order, which would split it."]}, "run_times": {"this_property": ["r²SCAN single point with electric field gradients, 2 runs (18 atoms, spin-polarised): 1.9 min (450 k-points) and 3.5 min (768 k-points) on 16 vCPUs (Intel Xeon).", "r²SCAN single point (18 atoms, 450 k-points, spin-polarised): 3.1 min on 16 vCPUs (Intel Xeon).", "Together these used 2.3 vCPU-hours."]}}